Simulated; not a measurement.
{"formula": "V5MoMn4", "space_group": "P4/mmm", "property": "electric field gradients and quadrupole couplings", "method": {"name": "r²SCAN", "program": "dft", "known_error": "In our tests on 74 crystals, none a known magnet or with a U, 83 quadrupole couplings lay typically 10% from the measured ones, but small ones can be far off, and in four salts with nearly degenerate d orbitals Fe's Mössbauer splittings were mostly 1.6 to 3 times too large."}, "notes": ["The gradients are for atoms at rest. Vzz is the tensor's principal value of largest size. A coupling is the size of eQVzz/h, for the isotope's tabulated quadrupole moment Q (Stone, IAEA, INDC(NDS)-0833, 2021). A site's number counts its element's sites in the structure's order.", "The gradients are those of the magnetic state, whose order, uneven filling of the orbitals or slight distortion can give a site a gradient or an asymmetry that the structure's symmetry forbids. Where it makes a site's atoms differ, the largest is given. An NQR line leaves out the hyperfine field of that order, which would split it.", "The remaining notes are on the crystal's structure and ground state.", "r²SCAN can give a metal moments that are too large, or that the real one lacks, and can choose the wrong order.", "r²SCAN's large moments on V made several metals' volumes over 5% too large in our tests."], "caution": "Some of these results are doubtful; see the notes after them.", "structure": {"cell": {"a": 3.004, "c": 14.924}, "sites": [["V", "1a", 0, 0, 0], ["V", "2g", 0, 0, 0.199], ["V", "2g", 0, 0, 0.398], ["Mo", "1d", 0.5, 0.5, 0.5], ["Mn", "2h", 0.5, 0.5, 0.0989], ["Mn", "2h", 0.5, 0.5, 0.2956]], "relaxed_in": "r²SCAN", "starting_structure": "a calculated one from the Alexandria database"}, "values": {"sites": {"V1": {"Vzz_1e21_V_per_m2": 0.09, "asymmetry": 0.0, "Vzz_axis": "along c", "isotope": "51V", "quadrupole_coupling_size_MHz": 0.11, "highest_NQR_line_MHz": 0.024}, "V2": {"Vzz_1e21_V_per_m2": 0.22, "asymmetry": 0.0, "Vzz_axis": "along c", "isotope": "51V", "quadrupole_coupling_size_MHz": 0.272, "highest_NQR_line_MHz": 0.058}, "V3": {"Vzz_1e21_V_per_m2": -0.07, "asymmetry": 0.0, "Vzz_axis": "along c", "isotope": "51V", "quadrupole_coupling_size_MHz": 0.087, "highest_NQR_line_MHz": 0.019}, "Mo": {"Vzz_1e21_V_per_m2": 6.27, "asymmetry": 0.0, "isotope": "95Mo", "quadrupole_coupling_size_MHz": 3.33, "highest_NQR_line_MHz": 1.0}, "Mn1": {"Vzz_1e21_V_per_m2": -0.76, "asymmetry": 0.0, "isotope": "55Mn", "quadrupole_coupling_size_MHz": 6.08, "highest_NQR_line_MHz": 1.82}, "Mn2": {"Vzz_1e21_V_per_m2": -1.07, "asymmetry": 0.0, "isotope": "55Mn", "quadrupole_coupling_size_MHz": 8.52, "highest_NQR_line_MHz": 2.56}}}, "ground_state": {"method": "r²SCAN", "program": "dft", "energy_above_hull_meV_per_atom": 16, "magnetic_order": "antiferromagnetic"}, "notes_on_the_results": {"notes": ["At V3, a coarser mesh of k-points changes the gradient by 31%.", "By Löwdin's projections, V1's d orbitals hold 3.94 electrons, and dxy + dx²−y² − (dxz + dyz)/2 − dz² is 0.00, with z along the axis of Vzz; V2's d orbitals hold 3.94 electrons, and dxy + dx²−y² − (dxz + dyz)/2 − dz² is 0.00, with z along the axis of Vzz; V3's d orbitals hold 3.93 electrons, and dxy + dx²−y² − (dxz + dyz)/2 − dz² is 0.00, with z along the axis of Vzz. These counts move charge from anions to cations, so they compare only between sites with like neighbours, and to about 0.03 electron. A positive imbalance makes Vzz more positive, but uneven p orbitals, which aren't counted, often outweigh it.", "At Mo, Mn1 and Mn2, a coarser mesh of k-points may change the gradient by up to a quarter, or by 0.04 × 10²¹ V/m² where it is small."]}, "run_times": {"this_property": ["r²SCAN single point with electric field gradients, 2 runs (20 atoms, spin-polarised): 2.0 min (900 k-points) and 2.3 min (324 k-points) on 16 vCPUs (AMD EPYC).", "r²SCAN single point (20 atoms, 338 k-points, spin-polarised): 2.0 min on 16 vCPUs (AMD EPYC).", "Together these used 1.7 vCPU-hours."]}}